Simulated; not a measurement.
{"formula": "Ba5LaSe6", "space_group": "C2/m", "property": "Bader charges", "method": {"name": "r²SCAN+rVV10, with Bader's analysis of the density", "program": "our DFT code", "known_error": "In our tests on over 100 crystals, our DFT code's and VASP's mean charges of an element differed by 0.01 e in the median, and by about 0.3 e at most, in perchlorates, where our DFT code's match a calculation with all the electrons."}, "notes": ["A Bader charge is not an oxidation state: in a salt it's usually smaller, and in an alloy it also counts how the atoms share the space.", "Our own script averages the atoms' charges, and gives any maximum of the density on a bond between two like atoms of a non-metal or metalloid to those atoms.", "Electrons between the atoms, as in an electride, count as an atom's unless the density has a maximum there."], "values": {"mean_charges_e": {"Ba": 1.38, "La": 1.8, "Se": -1.45}, "mean_basin_volumes_Å3": {"Ba": 28.4, "La": 23.8, "Se": 40.9}}, "structure": {"cell": {"a": 7.967, "b": 13.777, "c": 7.953, "beta": 109.49}, "sites": [["Ba", "2a", 0, 0, 0], ["Ba", "4g", 0, 0.3299, 0], ["Ba", "4h", 0, 0.1659, 0.5], ["La", "2d", 0, 0.5, 0.5], ["Se", "4i", 0.2649, 0, 0.7416], ["Se", "8j", 0.2379, 0.3418, 0.739]], "relaxed_in": "r²SCAN+rVV10", "starting_structure": "a calculated one from the Alexandria database"}, "ground_state": {"method": "r²SCAN+rVV10", "program": "our DFT code", "energy_above_hull_meV_per_atom": 20, "magnetic_order": "none"}, "notes_on_the_results": {"notes": ["The remaining notes are on the crystal's structure and ground state.", "The ground state's Fermi level lies about 0.6 eV above a gap of about 2.2 eV, with 1 electron between them for every 12 atoms."]}, "run_times": {"this_property": ["Our DFT code, r²SCAN+rVV10 single point with Bader charges (12 atoms, 240 k-points): 28 s on 16 vCPUs (AMD EPYC)."]}}